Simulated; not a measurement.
{"title": "Co-reactant's ligand exchange, on α-cristobalite SiO₂(101) with 4.9 single silanols per nm²: first Hf(NEtMe)₄ binds at O–H and loses NEtMe as HNEtMe; then H₂O replaces the grafted group's NEtMe with OH, releasing HNEtMe; and in this step H₂O replaces the grafted group's NEtMe with OH, releasing HNEtMe", "sort": "co-reactant's ligand exchange", "process": "Steps of this sort occur in a co-reactant's half-cycle of atomic layer deposition. These molecules and this surface are one of many combinations that were calculated for comparison, and need not be a working process.", "equation": "O–Hf(NEtMe)₂(OH)* + H₂O → O–Hf(NEtMe)(OH)₂* + HNEtMe", "notation": "A star marks what is bound to the surface. The atoms before a grafted atom count the surface's hydrogens that its ligands have taken, and it may be bonded to more. NEtMe is ethylmethylamido.", "surface": "α-cristobalite SiO₂(101) with 4.9 single silanols per nm², carrying the product of O–H* + Hf(NEtMe)₄ → O–Hf(NEtMe)₃* + HNEtMe, and then of O–Hf(NEtMe)₃* + H₂O → O–Hf(NEtMe)₂(OH)* + HNEtMe. Its Hf atom is bonded to one O and one OH of the face's own", "molecules": ["Hf(NEtMe)₄, tetrakis(ethylmethylamido)hafnium (TEMAH)", "H₂O, water", "HNEtMe, ethylmethylamine"], "series": [{"series": "on α-cristobalite SiO₂(101) with 4.9 single silanols per nm²: first M(NEtMe)₄ binds at O–H and loses NEtMe as HNEtMe; then H₂O replaces the grafted group's NEtMe with OH, releasing HNEtMe; and in this step H₂O replaces the grafted group's NEtMe with OH, releasing HNEtMe", "what_changes": "the central atom M", "here": "Hf"}, {"series": "on α-cristobalite SiO₂(101) with 4.9 single silanols per nm²: first HfL₄ binds at O–H and loses L as HL; then H₂O replaces the grafted group's L with OH, releasing HL; and in this step H₂O replaces the grafted group's L with OH, releasing HL", "what_changes": "the ligand L", "here": "NEtMe"}, {"series": "on α-cristobalite SiO₂(101) with 4.9 single silanols per nm²: H₂O replaces one NEtMe of grafted Hf(NEtMe)₄ after another", "what_changes": "the number of ligands already replaced", "here": 1}], "method": {"slab": "The slab was cut from the bulk crystal, with two sheets of tetrahedra. Its lowest layers are held at the bulk's places, and their cut bonds are capped with H. Its top was annealed with the learned potential PET-MAD-S 1.6, and r²SCAN+rVV10 then chose among several forms. The cell has r²SCAN+rVV10's own lattice constants. For this record DFT relaxed all but the 40 held atoms of the slab's 138 (HfSi₃₂C₆H₃₂N₂O₆₅), in a periodic cell of 12.86 by 12.86 Å at 99° (1.63 nm²) that is 25 Å high.", "dft": "Plane-wave PAW DFT in our DFT code, with a cutoff of 540 eV (around which the plane waves fade out), the Γ point alone, Gaussian smearing of 0.01 eV and a dipole correction. Each gas is one molecule in a box, at the same cutoff. Structures were converged on r²SCAN+rVV10's own forces, to 0.03 eV/Å unless a doubt says otherwise, by our optimiser, in which a learned potential only chooses the next point. Each energy is then a single point with a search for lower electronic states, magnetic ones included. The values in HSE06-D3(BJ), rev-vdW-DF2, RPBE and ωB97M-V are such single points on r²SCAN+rVV10's structures, and not those methods' own minima or saddles. RPBE has no dispersion term, so can put a state that dispersion binds, as it does a large adsorbed molecule, far too high.", "search": "Paths were searched with the potential PET-MAD (PET-MAD-S 1.6, learned from r²SCAN without spin), with D3(BJ) added. From 6 choices of reacting atoms it relaxed 194 poses with the bonds half made, tried to climb from 32 of them to saddles, and drove the bonds from 20 other starts, and found 28 paths, repeats included. The choices were of these sorts: at the grafted Hf, with the molecule's hydrogen going straight to the NEtMe; at the grafted Hf, with the molecule's proton passed on by an OH bonded to one Si; at the grafted Hf, with the molecule's proton passed on by an OH bonded to one Hf and one Si. A second learned potential made 159 further searches for saddles and relaxed 200 poses of the adsorbed gas. The path that is given began as the second potential's proposal. 7 of the lowest paths were then tried in DFT. The record gives one that runs downhill from the gas if there is one, and otherwise the lowest, preferring those without side reactions. Each saddle has a negative curvature in DFT, and was followed down on both sides. A lower path, or another reaction altogether, may exist. Any barrier between the gas and the path's start wasn't searched for in DFT.", "zero_point_terms": "They are harmonic, from the vibrations of 18 atoms at and around the reacting bonds, with all the others held. Each is for r²SCAN+rVV10's own states, and needn't suit a method whose value is between others. None is given for a value whose free molecule isn't wholly among those atoms.", "warnings": "The optimiser's points go through the program's interface for dynamics, which can warn of a trajectory's energy whenever the search jumps to an unrelated structure. A real change of electronic state at a given structure shows against its single point, and is then listed as a doubt."}, "known_errors": ["This sort of step missed our check against measurements. Against 4 measured apparent activation energies, of silanes with silica's OH and of water with Al–CH₃, with zero-point terms added, r²SCAN+rVV10 was off by 0.27 eV on average (31% of their mean size), and too low in 2. On the same structures the error was 0.26 eV (30%) in HSE06-D3(BJ), 0.28 eV (33%) in rev-vdW-DF2, 0.48 eV (56%) in RPBE. Of 5 differences over 0.3 eV between those cases, r²SCAN+rVV10 had the right sign in 3, and was off by 0.45 eV (55%) on average. One reference was measured in supercritical CO₂, and one is our slope through two measured rates. No barrier of a metal precursor, or on a nitride, was checked. As a rough test of energies, one molecule's ligand exchanges in r²SCAN+rVV10 released this share of a whole cycle's measured heat, which includes the film's condensation: 72% for Al₂O₃.", "In 97 random steps of this kind, searched with one potential, a second search with twice the tries found a path more than 0.1 eV lower, or one with no barrier, in 16, where barriers averaged 0.9 eV. Three slower ones hadn't ended, and neither search can find a mechanism that wasn't among its routes.", "On our structures, mostly of non-metals, VASP's single points repeated 133 of r²SCAN+rVV10's barriers to 0.008 eV on average (1% of their mean size), and 159 reaction energies to 0.012 eV (1%). A finer k-mesh moved such values by under 0.01 eV on average (under 1%), and by 0.17 eV at most.", "Energies are electronic ones, extrapolated to no smearing, with no zero-point, thermal or entropy terms and no spin–orbit coupling. They hold for this slab and coverage, and the slab's size wasn't varied for this case."], "doubts": ["Some of these results are doubtful; see the notes after them."], "reacting_bonds": {"site_and_mechanism": "at the grafted Hf, with the molecule's hydrogen going straight to the NEtMe", "bonds_to_form": ["H140–N115", "Hf112–O139"], "bonds_to_break": ["O139–H140"], "bonds_free_to_break_or_stay": ["Hf112–N115"]}, "outcome": "One saddle was found on the path. The path's largest rise is from the path's end to the products apart.", "values": [{"quantity": "barrier"}, {"quantity": "saddle's energy from the gas"}, {"quantity": "reverse barrier"}, {"quantity": "largest rise", "definition": "Each method's own largest rise from one state to a later one, between the reactants and the products, among the states that it calculated. In r²SCAN+rVV10 it's from the path's end to the products apart.", "eV": {"r²SCAN+rVV10": 0.84, "HSE06-D3(BJ)": 0.68, "rev-vdW-DF2": 0.66, "RPBE": 0.74, "ωB97M-V": 0.88}, "agreement": "The slab's 4 methods with dispersion span 0.22 eV, or 26% of r²SCAN+rVV10's value."}, {"quantity": "adsorption energy", "definition": "The energy of the adsorbed complex less that of the reactants apart. It's negative where the gas binds, before it reacts. Only places near the reacting sites were searched.", "eV": {"r²SCAN+rVV10": -0.84, "HSE06-D3(BJ)": -0.83, "rev-vdW-DF2": -0.8, "RPBE": -0.44, "ωB97M-V": -0.76}, "agreement": "The slab's 4 methods with dispersion agree on the sign, and span 0.08 eV, or 10% of r²SCAN+rVV10's value. RPBE, without dispersion, has the same sign as r²SCAN+rVV10.", "zero_point_term_to_add_eV": {"r²SCAN+rVV10": 0.11}}, {"quantity": "reaction energy", "definition": "The energy of the products apart less that of the reactants apart. It's negative where the step releases energy. The surface after was relaxed from this path's end, and may not be in its lowest form.", "eV": {"r²SCAN+rVV10": -0.34, "HSE06-D3(BJ)": -0.3, "rev-vdW-DF2": -0.34, "RPBE": -0.88, "ωB97M-V": -0.33}, "agreement": "The slab's 4 methods with dispersion agree on the sign, and span 0.04 eV, or 12% of r²SCAN+rVV10's value. RPBE, without dispersion, has the same sign as r²SCAN+rVV10."}, {"quantity": "reaction energy to the lowest product found", "definition": "The same equation's energy, to the lowest product of a separate search over sites and conformers, which a learned potential proposed and DFT relaxed. No path to that product was calculated. This case's series take this value. Its route or site, before it relaxed: at the grafted Hf, with the molecule's proton passed on by an OH bonded to one Si. In it O97 is bonded to H140 and Si73; Hf112 is bonded to O98, O137, N115, O139 and O104; O139 is bonded to H141 and Hf112; H140 is bonded to O97.", "eV": {"r²SCAN+rVV10": -0.6, "HSE06-D3(BJ)": -0.57, "rev-vdW-DF2": -0.57, "RPBE": -1.18, "ωB97M-V": -0.57}, "agreement": "The slab's 4 methods with dispersion agree on the sign, and span 0.03 eV, or 5% of r²SCAN+rVV10's value. RPBE, without dispersion, has the same sign as r²SCAN+rVV10."}, {"quantity": "reaction energy before anything leaves", "definition": "The energy of the path's end less that of the reactants apart.", "eV": {"r²SCAN+rVV10": -1.18, "HSE06-D3(BJ)": -0.98, "rev-vdW-DF2": -0.99, "RPBE": -0.33, "ωB97M-V": -1.21}, "agreement": "The slab's 4 methods with dispersion agree on the sign, and span 0.23 eV, or 19% of r²SCAN+rVV10's value. RPBE, without dispersion, has the same sign as r²SCAN+rVV10.", "zero_point_term_to_add_eV": {"r²SCAN+rVV10": 0.18}}, {"quantity": "desorption energy of what leaves", "definition": "The energy of the products apart less that of the path's end. It includes the surface's relaxation afterwards, and no barrier to it was searched for.", "eV": {"r²SCAN+rVV10": 0.84, "HSE06-D3(BJ)": 0.68, "rev-vdW-DF2": 0.66, "RPBE": -0.55, "ωB97M-V": 0.88}, "agreement": "The slab's 4 methods with dispersion agree on the sign, and span 0.22 eV, or 26% of r²SCAN+rVV10's value. RPBE, without dispersion, has the opposite sign to r²SCAN+rVV10."}], "states": {"about": "All of these are r²SCAN+rVV10's, unless a key names another method. An atom's number is its place in the cell, and a bonded neighbour is any atom within about 1.3 times the sum of the covalent radii, which at a saddle can be a mere contact. Energies count from the surface before the step, with any arriving gas far away. An imaginary wavenumber is from DFT's curvature along a direction that the optimiser's model gave, so its size is a lower limit. Stiff vibrations are the harmonic ones above 1300 cm⁻¹, of the atoms around the reacting bonds alone. A slab's gap and edges are those of the whole thin slab at its k-points, surface states and underside included, so they aren't the material's own. Where a molecule has no bound empty level, its LUMO is a state of its box. The dipole is the whole cell's, and is positive where its positive end is on top.", "in_order": [{"state": "the surface before the step", "is": "a minimum", "lengths_Å": {"Hf112–N115": 2.01}, "bonded_neighbours_Å": {"Hf112": "O98 1.98, O137 2.01, O104 2.57, N115 2.01, N127 2.03", "N115": "C116 1.45, C114 1.46, Hf112 2.01"}, "bader_charges_e": {"Hf112": 2.56, "N115": -1.26}, "gap_eV": {"r²SCAN+rVV10": 3.65, "HSE06-D3(BJ)": 4.45}, "band_edges_from_the_vacuum_eV": {"r²SCAN+rVV10": {"highest_filled": -5.01, "lowest_empty": -1.37}, "HSE06-D3(BJ)": {"highest_filled": -5.64, "lowest_empty": -1.19}}, "dipole_e_Å": 0.16}, {"state": "the arriving gas", "is": "a molecule of H₂O", "lengths_Å": {"O139–H140": 0.96}, "stiff_vibrations_per_cm": [1642, 3811, 3913], "bonded_neighbours_Å": {"O139": "H140 0.96, H141 0.96", "H140": "O139 0.96"}, "bader_charges_e": {"O139": -1.13, "H140": 0.57}, "homo_lumo_gap_eV": {"r²SCAN+rVV10": 7.22, "HSE06-D3(BJ)": 7.97}}, {"state": "the adsorbed complex", "is": "a minimum off the path, the lowest that was found with the gas whole, which may lie at another site", "energy_eV": -0.84, "lengths_Å": {"O139–H140": 0.99, "H140–O105": 1.69, "O139–H103": 1.75}, "bonded_neighbours_Å": {"H103": "O100 0.98", "O105": "H109 1.01, Si82 1.62", "O139": "H141 0.96, H140 0.99", "H140": "O139 0.99"}, "bader_charges_e": {"H103": 0.65, "O105": -1.51, "O139": -1.22, "H140": 0.65, "sum over the atoms from the gas": 0.02}, "gap_eV": {"r²SCAN+rVV10": 3.77, "HSE06-D3(BJ)": 4.52}, "dipole_e_Å": 0.42}, {"state": "the path's start", "is": "a minimum", "energy_eV": -0.48, "lengths_Å": {"H140–N115": 2.23, "Hf112–O139": 2.45, "O139–H140": 0.98, "Hf112–N115": 2.05}}, {"state": "the saddle", "is": "a saddle", "energy_eV": -0.37, "lengths_Å": {"H140–N115": 1.41, "Hf112–O139": 2.33, "O139–H140": 1.15, "Hf112–N115": 2.17}, "angles_deg": {"O139–H140–N115": 150, "Hf112–N115–H140": 73, "H140–O139–Hf112": 70, "N115–Hf112–O139": 67}, "imaginary_wavenumber_per_cm": 730, "bonded_neighbours_Å": {"Hf112": "O98 1.98, O137 2.02, O139 2.33, O104 2.42, N127 2.05, N115 2.17, H140 2.21", "N115": "C116 1.46, C114 1.47, Hf112 2.17", "O139": "H141 0.96, H140 1.15, Hf112 2.33", "H140": "O139 1.15, Hf112 2.21"}, "bader_charges_e": {"Hf112": 2.64, "N115": -1.25, "O139": -1.24, "H140": 0.56}, "gap_eV": {"r²SCAN+rVV10": 3.94, "HSE06-D3(BJ)": 4.74}, "dipole_e_Å": 0.35}, {"state": "the path's end", "is": "a minimum", "energy_eV": -1.18, "lengths_Å": {"H140–N115": 1.02, "Hf112–O139": 2.03, "O139–H140": 2.43, "Hf112–N115": 2.32}, "bonded_neighbours_Å": {"Hf112": "O139 2.03, O98 2.04, O137 2.06, O104 2.32, N127 2.07, N115 2.32", "N115": "H140 1.02, C116 1.48, C114 1.49, Hf112 2.32", "O139": "H141 0.96, Hf112 2.03", "H140": "N115 1.02"}, "bader_charges_e": {"Hf112": 2.67, "N115": -1.11, "O139": -1.26, "H140": 0.39}, "gap_eV": {"r²SCAN+rVV10": 3.72, "HSE06-D3(BJ)": 4.47}, "dipole_e_Å": 0.52}, {"state": "the surface after the step", "is": "a minimum", "lengths_Å": {"Hf112–O139": 1.94}, "stiff_vibrations_per_cm": [3692, 3885, 3921], "bonded_neighbours_Å": {"Hf112": "O139 1.94, O98 1.97, O137 1.99, O104 2.51, N127 2.03", "O139": "H141 0.96, Hf112 1.94"}, "bader_charges_e": {"Hf112": 2.64, "O139": -1.25}, "gap_eV": {"r²SCAN+rVV10": 3.95, "HSE06-D3(BJ)": 4.75}, "band_edges_from_the_vacuum_eV": {"r²SCAN+rVV10": {"highest_filled": -5.08, "lowest_empty": -1.13}, "HSE06-D3(BJ)": {"highest_filled": -5.73, "lowest_empty": -0.99}}, "dipole_e_Å": 0.37}, {"state": "the leaving gas", "is": "a molecule of C₃H₉N", "lengths_Å": {"H140–N115": 1.01}, "bonded_neighbours_Å": {"N115": "H140 1.01, C116 1.45, C114 1.45", "H140": "N115 1.01"}, "bader_charges_e": {"N115": -1.03, "H140": 0.33}, "homo_lumo_gap_eV": {"r²SCAN+rVV10": 5.15, "HSE06-D3(BJ)": 5.6}}]}, "structures": {"about": "Positions in Å of the reacting groups and the atoms that hold them, with the vacuum along +z. The slab is periodic in its plane, so two bonded atoms may be printed a cell apart. The minima and saddles are r²SCAN+rVV10's.", "the path's start": "O98 1.52 11.23 13.85; O104 4.64 11.61 14.18; Hf112 2.55 11.49 15.53; C113 -1.35 11.37 15.84; C114 -0.23 12.19 16.48; N115 0.96 11.41 16.83; C116 0.71 10.44 17.88; H117 -1.77 10.65 16.54; H118 -0.97 10.82 14.97; H119 -2.15 12.02 15.50; H120 0.07 12.98 15.78; H121 -0.61 12.70 17.37; H122 1.64 9.97 18.19; H123 0.03 9.63 17.57; H124 0.25 10.92 18.76; N127 3.49 9.73 16.03; C128 2.57 8.63 15.74; O137 2.75 13.50 15.41; O139 3.60 12.17 17.63; H140 2.68 12.31 17.91; H141 3.90 11.39 18.11", "the saddle": "O98 1.51 11.21 13.87; O104 4.63 11.57 14.16; Hf112 2.61 11.47 15.49; C113 -1.29 11.71 15.85; C114 -0.18 12.35 16.68; N115 0.97 11.46 16.91; C116 0.61 10.29 17.70; H117 -1.74 10.86 16.37; H118 -0.90 11.36 14.90; H119 -2.08 12.44 15.65; H120 0.19 13.25 16.17; H121 -0.58 12.67 17.65; H122 1.51 9.79 18.05; H123 0.02 9.56 17.14; H124 0.02 10.58 18.58; N127 3.47 9.68 16.00; C128 2.57 8.58 15.67; O137 2.80 13.48 15.37; O139 3.24 12.17 17.63; H140 2.10 11.98 17.59; H141 3.61 11.50 18.22", "the path's end": "O98 1.54 11.20 13.92; O104 4.64 11.57 14.15; Hf112 2.76 11.54 15.52; C113 -1.24 10.93 15.62; C114 -0.46 12.11 16.15; N115 0.83 11.73 16.79; C116 0.67 10.69 17.83; H117 -1.62 10.29 16.42; H118 -0.64 10.33 14.94; H119 -2.11 11.30 15.06; H120 -0.21 12.79 15.33; H121 -1.06 12.66 16.88; H122 1.60 10.61 18.38; H123 0.45 9.73 17.37; H124 -0.14 10.95 18.52; N127 3.37 9.60 15.96; C128 2.45 8.53 15.60; O137 2.75 13.58 15.25; O139 3.57 12.14 17.28; H140 1.18 12.56 17.27; H141 3.90 11.55 17.95"}, "notes_on_the_results": {"doubts": ["Another proposed path, which might be lower, came to nothing in DFT. Its hardest step came after the ligand was freed."]}, "run_times": ["search for the lowest product with the learned potential PET-MAD and D3(BJ), 3 runs (141 to 161 atoms): 509 to 1,077 s each on 16 vCPUs (AMD EPYC).", "first guesses at the step's saddles with the learned potential PET-MAD and D3(BJ), 3 runs (141 to 161 atoms): 624 to 890 s each on 16 vCPUs (AMD EPYC, Intel Xeon).", "relaxations with a learned potential, and not DFT, 4 runs (128 to 148 atoms): 31 to 71 s each on one shared H100.", "checks of the proposed structures with the learned potential PET-MAD and D3(BJ), 4 runs (141 to 161 atoms): 67 to 401 s each on 8 vCPUs (AMD EPYC, Intel Xeon).", "r²SCAN+rVV10 relaxation in our DFT code, with the learned potential PET-MAD choosing the steps, 21 runs (112 to 148 atoms): 32 to 211 s each on 16 vCPUs (AMD EPYC, Intel Xeon).", "r²SCAN+rVV10 single point in our DFT code, with a search for lower electronic states, 24 runs (112 to 148 atoms): 43 to 203 s each on 16 vCPUs (AMD EPYC, Intel Xeon).", "r²SCAN+rVV10 relaxation of a molecule in our DFT code, with the learned potential PET-MAD choosing the steps (49 atoms): 60 s on 16 vCPUs (AMD EPYC).", "r²SCAN+rVV10 single point of a molecule in our DFT code, with a search for lower electronic states (49 atoms): 68 s on 16 vCPUs (AMD EPYC).", "r²SCAN+rVV10 relaxation of a molecule in our DFT code, with the learned potential PET-MAD choosing the steps, 3 runs (3 to 13 atoms): 12 to 46 s each on 8 vCPUs (AMD EPYC, Intel Xeon).", "r²SCAN+rVV10 single point of a molecule in our DFT code, with a search for lower electronic states, 3 runs (3 to 13 atoms): 15 to 49 s each on 8 vCPUs (AMD EPYC, Intel Xeon).", "search for the step's paths with the learned potential PET-MAD and D3(BJ) (141 atoms): 8,851 s on 16 vCPUs (AMD EPYC).", "searches for saddles and their ends with a learned potential, and not DFT, 3 runs (141 atoms): 29 to 591 s each on one shared H100.", "turning groups about their bonds, with no energies: 3 s on 4 vCPUs (AMD EPYC).", "r²SCAN+rVV10 search for saddles and their ends in our DFT code, with the learned potential PET-MAD choosing the steps (141 atoms): 1,559 s on 16 vCPUs (AMD EPYC).", "rev-vdW-DF2 single point in our DFT code, with a search for lower electronic states, 2 runs (128 to 138 atoms): 57 to 80 s each on 16 vCPUs (AMD EPYC, Intel Xeon).", "RPBE single point in our DFT code, with a search for lower electronic states, 2 runs (128 to 138 atoms): 30 s each on 16 vCPUs (AMD EPYC).", "HSE06-D3(BJ) single point in our DFT code, with a search for lower electronic states, 2 runs (128 to 138 atoms): 13 s each on one H200.", "ωB97M-V single point in our DFT code, with a search for lower electronic states, 2 runs (128 to 138 atoms): 25 s each on one H200.", "rev-vdW-DF2 single point of a molecule in our DFT code, with a search for lower electronic states, 2 runs (3 to 13 atoms): 11 to 26 s each on 8 vCPUs (AMD EPYC).", "RPBE single point of a molecule in our DFT code, with a search for lower electronic states, 2 runs (3 to 13 atoms): 6 to 13 s each on 8 vCPUs (AMD EPYC).", "HSE06-D3(BJ) single point of a molecule in our DFT code, with a search for lower electronic states, 2 runs (3 to 13 atoms): 12 to 52 s each on 8 vCPUs (AMD EPYC, Intel Xeon).", "ωB97M-V single point of a molecule in our DFT code, with a search for lower electronic states, 2 runs (3 to 13 atoms): 34 to 76 s each on 8 vCPUs (AMD EPYC).", "rev-vdW-DF2 single points on 4 structures in our DFT code, with a search for lower electronic states (141 atoms): 296 s on 16 vCPUs (AMD EPYC).", "RPBE single points on 4 structures in our DFT code, with a search for lower electronic states (141 atoms): 253 s on 16 vCPUs (AMD EPYC).", "HSE06-D3(BJ) single points on 4 structures in our DFT code, with a search for lower electronic states (141 atoms): 47 s on one H200.", "ωB97M-V single points on 4 structures in our DFT code, with a search for lower electronic states (141 atoms): 116 s on one H200.", "r²SCAN+rVV10 force constants by finite differences in our DFT code, 5 runs (128 to 141 atoms): 577 to 2,067 s each on 16 vCPUs (AMD EPYC, Intel Xeon).", "r²SCAN+rVV10 force constants by finite differences in our DFT code, 2 runs (3 to 13 atoms): 35 to 203 s each on 8 vCPUs (AMD EPYC)."]}